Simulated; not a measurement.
{"formula": "SrYb(OH)2Cl2", "space_group": "P3m1", "property": "a calculation that gave no result", "of": {"calculation": "an absorption spectrum with spin–orbit coupling", "settings": {"gap": "HSE06", "wavelength": 589, "thickness": 500}}, "method": {"name": "an absorption spectrum with spin–orbit coupling, for the crystal as relaxed in r²SCAN", "program": "dft"}, "notes": ["The remaining notes are on the crystal's structure and ground state.", "r²SCAN binds trivalent Yb too weakly, by about 0.6 eV for each Yb atom beyond its usual error, and divalent YbCl₂ by 0.4, in our tests against measurement. It also puts Yb's filled 4f levels too high, which narrows the gap of a compound of divalent Yb or closes it.", "The ground state's two gaps alone don't show whether spin–orbit coupling has inverted the bands.", "With spin–orbit coupling a gap in r²SCAN is usually too narrow, unless the bands are inverted, so it needn't be nearer the real one than the gap without."], "caution": "The crystal's structure or ground state is in some doubt; see the notes after the results.", "structure": {"cell": {"a": 4.019, "c": 9.811}, "sites": [["Sr", "1a", 0, 0, 0], ["Yb", "1b", "1/3", "2/3", 0.4985], ["O", "1c", "2/3", "1/3", 0.4384], ["O", "1c", "2/3", "1/3", 0.9269], ["H", "1c", "2/3", "1/3", 0.3399], ["H", "1c", "2/3", "1/3", 0.8285], ["Cl", "1a", 0, 0, 0.6783], ["Cl", "1b", "1/3", "2/3", 0.1963]], "relaxed_in": "r²SCAN", "starting_structure": "a calculated one from the Open Quantum Materials Database"}, "ground_state": {"method": "r²SCAN", "program": "dft", "energy_above_hull_meV_per_atom": 72, "magnetic_order": "none"}, "notes_on_the_results": {"notes": ["With spin–orbit coupling r²SCAN's bands have no gap, against 0.26 eV without it, and a metal's spectrum with the coupling hasn't been set up here.", "The remaining notes are on the crystal's structure and ground state.", "In r²SCAN, a gap as narrow as this crystal's is often half the real one, or less."]}, "run_times": {"this_calculation": ["r²SCAN+SOC single point with band energies (8 atoms, 144 k-points, with a search for the band edges over many further k-points): 21 s on 16 vCPUs (Intel Xeon)."]}}